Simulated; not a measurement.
{"formula": "MgVP2O7", "space_group": "P2_1/c", "property": "refractive index and optical absorption", "method": {"name": "r²SCAN+U by independent particles, moved to HSE06's gap, without excitons, local fields, phonons or spin–orbit coupling", "program": "dft", "known_error": "We have no test on magnets, and in our tests on 54 other crystals with direct gaps over 1.2 eV, it missed the refractive index measured below the gap by 3% on average."}, "notes": ["In a magnet one shift for all transitions is crude, and those within an ion's own shell, which colour many such crystals, are missing.", "The onsets share the error of HSE06's gap. In our tests on seven magnetic oxides of Ti or V, HSE06's gap was 0.9 to 2.2 eV wider than the measured one.", "The remaining notes are on the crystal's structure and ground state.", "In our tests on oxides, the gap in r²SCAN with a U missed measured ones by 0.5 eV on average, and was about as often too wide as too narrow.", "r²SCAN+U can choose the wrong magnetic order, or give one to a crystal that really has none."], "values": {"refractive_index_at_long_wavelengths": 1.66, "electronic_permittivity": 2.77, "refractive_index_at_589_nm": 1.68, "refractive_index_at_589_nm_by_polarisation": {"at 51° from c": 1.67, "at 28° from a": 1.68, "along b": 1.68}, "birefringence_at_long_wavelengths": 0.015, "birefringence_at_589_nm": 0.015, "abbe_number": 68, "onset_of_direct_absorption_at_1_per_μm_eV": 4.69, "onset_above_band_gap_eV": 0.58, "onset_of_direct_absorption_at_10_per_μm_eV": 8.04, "direct_absorption_at_589_nm_per_μm": 0, "efficiency_of_an_ideal_solar_cell_0.5_μm_thick_by_direct_absorption_percent": 0.0}, "structure": {"cell": {"a": 7.021, "b": 8.442, "c": 9.075, "beta": 113.25}, "sites": [["Mg", "4e", 0.1936, 0.0573, 0.315], ["V", "4e", 0.2667, 0.075, 0.8949], ["P", "4e", 0.0293, 0.72, 0.9657], ["P", "4e", 0.4346, 0.7305, 0.2508], ["O", "4e", 0.0186, 0.0897, 0.6598], ["O", "4e", 0.0462, 0.617, 0.3994], ["O", "4e", 0.1219, 0.2229, 0.4511], ["O", "4e", 0.2491, 0.665, 0.0927], ["O", "4e", 0.3829, 0.2356, 0.3009], ["O", "4e", 0.3733, 0.6127, 0.7954], ["O", "4e", 0.4699, 0.6017, 0.3766]], "relaxed_in": "r²SCAN+U (U = 1 eV on V)", "starting_structure": "a calculated one from the Materials Project"}, "ground_state": {"method": "r²SCAN+U", "program": "dft", "energy_above_hull_meV_per_atom": 9, "magnetic_order": "antiferromagnetic"}, "notes_on_the_results": {"notes": ["Every transition is moved up by 0.94 eV, which makes the least direct gap 4.11 eV, as in HSE06. That is also its band gap.", "The transition across r²SCAN+U's least direct gap, at Γ, is forbidden or nearly so: its Kane energy 2|p|²/m is under 0.01 eV. No transition at that point up to 3.0 eV higher has a mean Kane energy of 1 eV.", "Direct absorption that is under 1 per μm, but can still matter in a thick piece, begins at the least direct gap of 4.11 eV.", "The polarisations' onsets lie close together: their spread, from where one reaches 1 per μm to where all do, is 0.03 eV.", "Up to 11 eV, the mean ε₂, smoothed by 0.1 eV, has peaks of 0.13 at 4.8 eV, 0.24 at 5.9 eV and 2.2 at 9.4 eV."]}, "run_times": {"this_property": ["HSE06 single point with band energies (44 atoms, 12 k-points, bands at 6 k-points, spin-polarised): 96 s on 16 vCPUs (AMD EPYC).", "r²SCAN+U single point with independent-particle optics (44 atoms, 72 k-points, 285 bands, k·p interpolation between the k-points, spin-polarised): 4.2 min on 16 vCPUs (AMD EPYC).", "r²SCAN+U single point with independent-particle optics (44 atoms, 72 k-points, 1 k-point for the optics, 84 empty bands, spin-polarised): 3.0 min on 16 vCPUs (AMD EPYC).", "Together these used 2.4 vCPU-hours."]}}